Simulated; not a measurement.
{"formula": "Rb3RhF7", "space_group": "Cm", "property": "electric field gradients and quadrupole couplings", "method": {"name": "r²SCAN", "program": "dft", "known_error": "In our tests on 74 crystals, none a known magnet or with a U, 83 quadrupole couplings lay typically 10% from the measured ones, but small ones can be far off, and in four salts with nearly degenerate d orbitals Fe's Mössbauer splittings were mostly 1.6 to 3 times too large."}, "notes": ["The gradients are for atoms at rest. Vzz is the tensor's principal value of largest size. A coupling is the size of eQVzz/h, for the isotope's tabulated quadrupole moment Q (Stone, IAEA, INDC(NDS)-0833, 2021). A site's number counts its element's sites in the structure's order.", "The gradients are those of the magnetic state, whose order, uneven filling of the orbitals or slight distortion can give a site a gradient or an asymmetry that the structure's symmetry forbids. Where it makes a site's atoms differ, the largest is given. An NQR line leaves out the hyperfine field of that order, which would split it.", "The remaining notes are on the crystal's structure and ground state.", "r²SCAN can choose the wrong magnetic order, or give one to a crystal that really has none."], "caution": "Some of these results are doubtful; see the notes after them.", "structure": {"cell": {"a": 7.814, "b": 8.012, "c": 6.711, "beta": 89.45}, "sites": [["Rb", "2a", 0, 0, 0], ["Rb", "4b", 0.2536, 0.2531, 0.533], ["Rh", "2a", 0.4852, 0, 0.0384], ["F", "2a", 0.3179, 0, 0.2564], ["F", "2a", 0.6509, 0, 0.8174], ["F", "2a", 1.0081, 0, 0.5824], ["F", "4b", 0.109, 0.3321, 0.1753], ["F", "4b", 0.3594, 0.1672, 0.9031]], "relaxed_in": "r²SCAN", "starting_structure": "a calculated one from the Alexandria database"}, "values": {"sites": {"Rb1": {"Vzz_1e21_V_per_m2": 3.55, "asymmetry": 0.99, "isotope": "87Rb", "quadrupole_coupling_size_MHz": 11.5, "highest_NQR_line_MHz": 6.59}, "Rb2": {"Vzz_1e21_V_per_m2": 7.34, "asymmetry": 0.98, "isotope": "87Rb", "quadrupole_coupling_size_MHz": 23.7, "highest_NQR_line_MHz": 13.6}, "Rh": {"Vzz_1e21_V_per_m2": -25.9, "asymmetry": 0.04}, "F1": {"Vzz_1e21_V_per_m2": 17.5, "asymmetry": 0.06}, "F2": {"Vzz_1e21_V_per_m2": 17.4, "asymmetry": 0.05}, "F3": {"Vzz_1e21_V_per_m2": -0.85, "asymmetry": 0.61}, "F4": {"Vzz_1e21_V_per_m2": 15.5, "asymmetry": 0.49}, "F5": {"Vzz_1e21_V_per_m2": 15.6, "asymmetry": 0.49}}}, "ground_state": {"method": "r²SCAN", "program": "dft", "energy_above_hull_meV_per_atom": 39, "magnetic_order": "ferromagnetic", "kind_of_order_is_decided_in_this_method": false}, "notes_on_the_results": {"notes": ["Where the asymmetry is near 1, Vzz's sign and axis say little.", "The remaining notes are on the crystal's structure and ground state.", "The crystal's relaxation moved far from the starting structure.", "The magnetic order is undecided, since the lowest states are too close to rank with confidence.", "Without a U, the gap in r²SCAN of a compound with moments on an open d shell can be several times too narrow.", "The ground state leaves out spin–orbit coupling, which is strong on Rh, and can change or remove the moments, and with them the order and any gap."]}, "run_times": {"this_property": ["r²SCAN single point with electric field gradients (11 atoms, 192 k-points, spin-polarised): 37 s on 16 vCPUs (Intel Xeon)."]}}